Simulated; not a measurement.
{"series": "O₂ molecules in amorphous In–Zn oxide (In:Zn = 1:3)", "what_changes": "the site", "about": "These values are gathered from the members' own records, and the series may have further members that aren't given here. A pair of members is compared in the methods that have both. The methods disagree on it if two put it in opposite orders, each by more than any stated margin, and it's otherwise too close to tell if one is within that margin. Signs are counted likewise. A percentage is null where the mean size is within the margin. Agreement between methods doesn't show that they're right.", "quantities": [{"quantity": "the level (0/−2) from the conduction edge, in eV", "methods_and_checks": ["Plane-wave PAW DFT in our DFT code, in periodic amorphous cells of about 72 metal atoms that a learned potential quenched and r²SCAN relaxed. r²SCAN found the structures, and the hybrids are single points there. DD-PBE0 has 1/ε∞ of exact exchange, and HISS is a double range-separated hybrid. Each site is an O that was chosen beside its cell's widest void. \"HSE06, relaxed\" is no single point, but has each structure converged again in HSE06. At each charge DFT relaxed starting structures about the site. Where a first round of those gave a form of the wanted sort, with an even number of electrons, a learned potential proposed more. The lowest form of that sort was taken, which needn't be the lowest in the cell. Where hops were searched, it then settled, step by step, into any lower minimum that it reaches with its charge kept, either over less than 0.2 eV or, if that minimum is no hop away, by a way no higher than its lowest hop. The film wasn't annealed about it. The two added O stay bonded: as a molecule at 0, a superoxide at −1 and a peroxide at −2. Unlike other even forms, the molecule was relaxed with spin, as a triplet, and has to keep at least 1.4 of its spin of 2 on its own atoms. Two separate added O may lie lower, and so may the charge −4, as two oxide ions. The first starts lay within about 3.5 Å of the chosen O, and were followed wherever they relaxed to. No dispersion correction was added, which would lower a molecule's energy in the film. Its turning and rattling are treated as harmonic vibrations, which is crude in a wide void. A formation energy has the Fermi level at the same method's conduction edge, counts O from ½O₂ at rest, and has Kumagai and Oba's correction for a charge's images. A level (q/q′) is the Fermi level at which those charges' lowest forms tie. Unless they say otherwise, levels are counted from the same method's conduction edge in the perfect cell, with its atoms at rest, so a positive one is in the band. The valence edge is that cell's highest filled level, and a level under it means that the holes would rather be in the band. Two charges' forms may lie at different places, and what is calculated from both then includes the energy of that move. A site that has no such form, as one that traps nothing, has no value. At 30 sites of ten such defects in three compositions, r²SCAN's search was repeated with up to twice the starts and other random shakes. Of their 55 forms, 51 kept their energy within 0.05 eV. The other four differed by 0.3 to 0.5 eV (20 to 35% of r²SCAN's mean gap), two each way, so a search can miss a lower form. In cells four times as large, relaxed again in r²SCAN at the lower cutoff and with no new search, 55 formation energies moved by 0.13 eV, and 39 levels by 0.12 (root mean squares; both about 9% of that gap). Those of charged added O, of two holes and of two trapped electrons moved by up to 0.5. At the same structures, 16 r²SCAN levels differed in VASP by 0.04 eV, and 47 formation energies by 0.08 (root mean squares; 3 and 6% of that gap). From each method's conduction edge, 27 two-electron levels of added O, and of N, F or Cl in an O's place, lay on average 0.60 eV higher in r²SCAN than in the RPA with G₀W₀'s edge, and 0.42 higher in HSE06 (20 and 14% of G₀W₀'s gap). DD-PBE0's and HISS's differed from the RPA's by 2 and 4% of it (root mean squares). No energy or level of this defect in an amorphous film was compared with a measurement, so those and their trends with composition are unchecked. We found no sound measured energy of a peroxide of In, Ga or Zn. In crystals, the enthalpies of making Li₂O₂, SrO₂ and BaO₂ from their metals' oxides and O₂ were compared with measured ones, at 298 K and with r²SCAN's harmonic modes. HSE06's were too high by 0.29 eV for each added O (a root mean square; 49% of their size), which misses our bar of 0.2 eV, DD-PBE0's by 49%, HISS's by 41% and r²SCAN's by 27%. HSE06's changes between metals were off by 17% of the measured changes, within our bar of 50%. HSE06's gap of amorphous InGaZnO₄ is 21% under measured ones, and DD-PBE0's and HISS's are 8 to 9% over."], "members": [{"member": "cell 1, site 149", "note": "Its charges' forms lie 2.7 Å apart.", "r²SCAN": -0.23, "HSE06": -0.45, "DD-PBE0": -0.76, "HISS": -0.93, "HSE06, relaxed": -0.48}, {"member": "cell 2, site 117", "r²SCAN": -0.47, "HSE06": -0.78, "DD-PBE0": -1.09, "HISS": -1.3, "HSE06, relaxed": -0.78}, {"member": "cell 3, site 72", "note": "Its charges' forms lie 3.2 Å apart. One of its forms is shallow in r²SCAN.", "r²SCAN": -0.39, "HSE06": -0.7, "DD-PBE0": -1.02, "HISS": -1.18, "HSE06, relaxed": -0.68}, {"member": "cell 4, site 146", "note": "Its charges' forms lie 2.2 Å apart. One of its forms is shallow in r²SCAN.", "r²SCAN": -0.39, "HSE06": -0.68, "DD-PBE0": -0.99, "HISS": -1.16, "HSE06, relaxed": -0.67}, {"member": "cell 5, site 95", "note": "Its charges' forms lie 3.2 Å apart.", "r²SCAN": -0.3, "HSE06": -0.58, "DD-PBE0": -0.89, "HISS": -1.09, "HSE06, relaxed": -0.57}, {"member": "cell 6, site 120", "note": "One of its forms is shallow in r²SCAN.", "r²SCAN": -0.1, "HSE06": -0.33, "DD-PBE0": -0.64, "HISS": -0.76, "HSE06, relaxed": -0.35}, {"member": "cell 7, site 84", "note": "Its charges' forms lie 4.6 Å apart.", "r²SCAN": -0.07, "HSE06": -0.35, "DD-PBE0": -0.66, "HISS": -0.84, "HSE06, relaxed": -0.37}], "agreement": {"margin": 0.05, "all methods": {"on_each_member's_sign": {"agree": 7, "disagree": 0}, "on_each_pair's_order": {"agree": 19, "disagree": 0, "too_close_to_tell": 2}}, "HSE06 against r²SCAN": {"on_each_member's_sign": {"agree": 7, "disagree": 0}, "on_each_pair's_order": {"agree": 19, "disagree": 0, "too_close_to_tell": 2}, "mean_difference": -0.274, "mean_absolute_difference_as_percent_of_the_mean_size": 98.5, "mean_absolute_difference_in_changes_between_members_as_percent_of_their_mean_size": 22.7}, "DD-PBE0 against r²SCAN": {"on_each_member's_sign": {"agree": 7, "disagree": 0}, "on_each_pair's_order": {"agree": 19, "disagree": 0, "too_close_to_tell": 2}, "mean_difference": -0.586, "mean_absolute_difference_as_percent_of_the_mean_size": 210.3, "mean_absolute_difference_in_changes_between_members_as_percent_of_their_mean_size": 24.2}, "HISS against r²SCAN": {"on_each_member's_sign": {"agree": 7, "disagree": 0}, "on_each_pair's_order": {"agree": 19, "disagree": 0, "too_close_to_tell": 2}, "mean_difference": -0.759, "mean_absolute_difference_as_percent_of_the_mean_size": 272.3, "mean_absolute_difference_in_changes_between_members_as_percent_of_their_mean_size": 36.6}, "HSE06, relaxed against r²SCAN": {"on_each_member's_sign": {"agree": 7, "disagree": 0}, "on_each_pair's_order": {"agree": 19, "disagree": 0, "too_close_to_tell": 2}, "mean_difference": -0.279, "mean_absolute_difference_as_percent_of_the_mean_size": 100.0, "mean_absolute_difference_in_changes_between_members_as_percent_of_their_mean_size": 15.5}}}, {"quantity": "the level (0/−1) from the conduction edge, in eV", "methods_and_checks": ["Plane-wave PAW DFT in our DFT code, in periodic amorphous cells of about 72 metal atoms that a learned potential quenched and r²SCAN relaxed. r²SCAN found the structures, and the hybrids are single points there. DD-PBE0 has 1/ε∞ of exact exchange, and HISS is a double range-separated hybrid. Each site is an O that was chosen beside its cell's widest void. \"HSE06, relaxed\" is no single point, but has each structure converged again in HSE06. At each charge DFT relaxed starting structures about the site. Where a first round of those gave a form of the wanted sort, with an even number of electrons, a learned potential proposed more. The lowest form of that sort was taken, which needn't be the lowest in the cell. Where hops were searched, it then settled, step by step, into any lower minimum that it reaches with its charge kept, either over less than 0.2 eV or, if that minimum is no hop away, by a way no higher than its lowest hop. The film wasn't annealed about it. The two added O stay bonded: as a molecule at 0, a superoxide at −1 and a peroxide at −2. Unlike other even forms, the molecule was relaxed with spin, as a triplet, and has to keep at least 1.4 of its spin of 2 on its own atoms. Two separate added O may lie lower, and so may the charge −4, as two oxide ions. The first starts lay within about 3.5 Å of the chosen O, and were followed wherever they relaxed to. No dispersion correction was added, which would lower a molecule's energy in the film. Its turning and rattling are treated as harmonic vibrations, which is crude in a wide void. A formation energy has the Fermi level at the same method's conduction edge, counts O from ½O₂ at rest, and has Kumagai and Oba's correction for a charge's images. A level (q/q′) is the Fermi level at which those charges' lowest forms tie. Unless they say otherwise, levels are counted from the same method's conduction edge in the perfect cell, with its atoms at rest, so a positive one is in the band. The valence edge is that cell's highest filled level, and a level under it means that the holes would rather be in the band. Two charges' forms may lie at different places, and what is calculated from both then includes the energy of that move. A site that has no such form, as one that traps nothing, has no value. At 30 sites of ten such defects in three compositions, r²SCAN's search was repeated with up to twice the starts and other random shakes. Of their 55 forms, 51 kept their energy within 0.05 eV. The other four differed by 0.3 to 0.5 eV (20 to 35% of r²SCAN's mean gap), two each way, so a search can miss a lower form. In cells four times as large, relaxed again in r²SCAN at the lower cutoff and with no new search, 55 formation energies moved by 0.13 eV, and 39 levels by 0.12 (root mean squares; both about 9% of that gap). Those of charged added O, of two holes and of two trapped electrons moved by up to 0.5. At the same structures, 16 r²SCAN levels differed in VASP by 0.04 eV, and 47 formation energies by 0.08 (root mean squares; 3 and 6% of that gap). From each method's conduction edge, 27 two-electron levels of added O, and of N, F or Cl in an O's place, lay on average 0.60 eV higher in r²SCAN than in the RPA with G₀W₀'s edge, and 0.42 higher in HSE06 (20 and 14% of G₀W₀'s gap). DD-PBE0's and HISS's differed from the RPA's by 2 and 4% of it (root mean squares). No energy or level of this defect in an amorphous film was compared with a measurement, so those and their trends with composition are unchecked. We found no sound measured energy of a peroxide of In, Ga or Zn. In crystals, the enthalpies of making Li₂O₂, SrO₂ and BaO₂ from their metals' oxides and O₂ were compared with measured ones, at 298 K and with r²SCAN's harmonic modes. HSE06's were too high by 0.29 eV for each added O (a root mean square; 49% of their size), which misses our bar of 0.2 eV, DD-PBE0's by 49%, HISS's by 41% and r²SCAN's by 27%. HSE06's changes between metals were off by 17% of the measured changes, within our bar of 50%. HSE06's gap of amorphous InGaZnO₄ is 21% under measured ones, and DD-PBE0's and HISS's are 8 to 9% over."], "members": [{"member": "cell 1, site 149", "r²SCAN": -0.34, "HSE06": -0.58, "DD-PBE0": -0.89, "HISS": -1.0, "HSE06, relaxed": -0.6}, {"member": "cell 2, site 117", "r²SCAN": -0.61, "HSE06": -1.0, "DD-PBE0": -1.32, "HISS": -1.57, "HSE06, relaxed": -0.99}, {"member": "cell 3, site 72", "note": "Its charges' forms lie 2.9 Å apart.", "r²SCAN": -0.7, "HSE06": -1.11, "DD-PBE0": -1.44, "HISS": -1.69, "HSE06, relaxed": -1.06}, {"member": "cell 4, site 146", "r²SCAN": -0.86, "HSE06": -1.2, "DD-PBE0": -1.52, "HISS": -1.71, "HSE06, relaxed": -1.15}, {"member": "cell 5, site 95", "r²SCAN": -0.59, "HSE06": -0.95, "DD-PBE0": -1.27, "HISS": -1.42, "HSE06, relaxed": -0.92}, {"member": "cell 6, site 120", "note": "One of its forms is shallow in r²SCAN.", "r²SCAN": -0.02, "HSE06": -0.29, "DD-PBE0": -0.61, "HISS": -0.74, "HSE06, relaxed": -0.3}, {"member": "cell 7, site 84", "r²SCAN": -0.18, "HSE06": -0.5, "DD-PBE0": -0.81, "HISS": -0.99, "HSE06, relaxed": -0.51}], "agreement": {"margin": 0.05, "all methods": {"on_each_member's_sign": {"agree": 6, "disagree": 0, "too_close_to_tell": 1}, "on_each_pair's_order": {"agree": 18, "disagree": 0, "too_close_to_tell": 3}}, "HSE06 against r²SCAN": {"on_each_member's_sign": {"agree": 6, "disagree": 0, "too_close_to_tell": 1}, "on_each_pair's_order": {"agree": 20, "disagree": 0, "too_close_to_tell": 1}, "mean_difference": -0.333, "mean_absolute_difference_as_percent_of_the_mean_size": 70.6, "mean_absolute_difference_in_changes_between_members_as_percent_of_their_mean_size": 20.6}, "DD-PBE0 against r²SCAN": {"on_each_member's_sign": {"agree": 6, "disagree": 0, "too_close_to_tell": 1}, "on_each_pair's_order": {"agree": 20, "disagree": 0, "too_close_to_tell": 1}, "mean_difference": -0.651, "mean_absolute_difference_as_percent_of_the_mean_size": 138.2, "mean_absolute_difference_in_changes_between_members_as_percent_of_their_mean_size": 22.5}, "HISS against r²SCAN": {"on_each_member's_sign": {"agree": 6, "disagree": 0, "too_close_to_tell": 1}, "on_each_pair's_order": {"agree": 18, "disagree": 0, "too_close_to_tell": 3}, "mean_difference": -0.831, "mean_absolute_difference_as_percent_of_the_mean_size": 176.4, "mean_absolute_difference_in_changes_between_members_as_percent_of_their_mean_size": 39.4}, "HSE06, relaxed against r²SCAN": {"on_each_member's_sign": {"agree": 6, "disagree": 0, "too_close_to_tell": 1}, "on_each_pair's_order": {"agree": 20, "disagree": 0, "too_close_to_tell": 1}, "mean_difference": -0.319, "mean_absolute_difference_as_percent_of_the_mean_size": 67.6, "mean_absolute_difference_in_changes_between_members_as_percent_of_their_mean_size": 14.6}}}, {"quantity": "the level (−1/−2) from the conduction edge, in eV", "methods_and_checks": ["Plane-wave PAW DFT in our DFT code, in periodic amorphous cells of about 72 metal atoms that a learned potential quenched and r²SCAN relaxed. r²SCAN found the structures, and the hybrids are single points there. DD-PBE0 has 1/ε∞ of exact exchange, and HISS is a double range-separated hybrid. Each site is an O that was chosen beside its cell's widest void. \"HSE06, relaxed\" is no single point, but has each structure converged again in HSE06. At each charge DFT relaxed starting structures about the site. Where a first round of those gave a form of the wanted sort, with an even number of electrons, a learned potential proposed more. The lowest form of that sort was taken, which needn't be the lowest in the cell. Where hops were searched, it then settled, step by step, into any lower minimum that it reaches with its charge kept, either over less than 0.2 eV or, if that minimum is no hop away, by a way no higher than its lowest hop. The film wasn't annealed about it. The two added O stay bonded: as a molecule at 0, a superoxide at −1 and a peroxide at −2. Unlike other even forms, the molecule was relaxed with spin, as a triplet, and has to keep at least 1.4 of its spin of 2 on its own atoms. Two separate added O may lie lower, and so may the charge −4, as two oxide ions. The first starts lay within about 3.5 Å of the chosen O, and were followed wherever they relaxed to. No dispersion correction was added, which would lower a molecule's energy in the film. Its turning and rattling are treated as harmonic vibrations, which is crude in a wide void. A formation energy has the Fermi level at the same method's conduction edge, counts O from ½O₂ at rest, and has Kumagai and Oba's correction for a charge's images. A level (q/q′) is the Fermi level at which those charges' lowest forms tie. Unless they say otherwise, levels are counted from the same method's conduction edge in the perfect cell, with its atoms at rest, so a positive one is in the band. The valence edge is that cell's highest filled level, and a level under it means that the holes would rather be in the band. Two charges' forms may lie at different places, and what is calculated from both then includes the energy of that move. A site that has no such form, as one that traps nothing, has no value. At 30 sites of ten such defects in three compositions, r²SCAN's search was repeated with up to twice the starts and other random shakes. Of their 55 forms, 51 kept their energy within 0.05 eV. The other four differed by 0.3 to 0.5 eV (20 to 35% of r²SCAN's mean gap), two each way, so a search can miss a lower form. In cells four times as large, relaxed again in r²SCAN at the lower cutoff and with no new search, 55 formation energies moved by 0.13 eV, and 39 levels by 0.12 (root mean squares; both about 9% of that gap). Those of charged added O, of two holes and of two trapped electrons moved by up to 0.5. At the same structures, 16 r²SCAN levels differed in VASP by 0.04 eV, and 47 formation energies by 0.08 (root mean squares; 3 and 6% of that gap). From each method's conduction edge, 27 two-electron levels of added O, and of N, F or Cl in an O's place, lay on average 0.60 eV higher in r²SCAN than in the RPA with G₀W₀'s edge, and 0.42 higher in HSE06 (20 and 14% of G₀W₀'s gap). DD-PBE0's and HISS's differed from the RPA's by 2 and 4% of it (root mean squares). No energy or level of this defect in an amorphous film was compared with a measurement, so those and their trends with composition are unchecked. We found no sound measured energy of a peroxide of In, Ga or Zn. In crystals, the enthalpies of making Li₂O₂, SrO₂ and BaO₂ from their metals' oxides and O₂ were compared with measured ones, at 298 K and with r²SCAN's harmonic modes. HSE06's were too high by 0.29 eV for each added O (a root mean square; 49% of their size), which misses our bar of 0.2 eV, DD-PBE0's by 49%, HISS's by 41% and r²SCAN's by 27%. HSE06's changes between metals were off by 17% of the measured changes, within our bar of 50%. HSE06's gap of amorphous InGaZnO₄ is 21% under measured ones, and DD-PBE0's and HISS's are 8 to 9% over."], "members": [{"member": "cell 1, site 149", "note": "Its charges' forms lie 2.7 Å apart.", "r²SCAN": -0.13, "HSE06": -0.32, "DD-PBE0": -0.63, "HISS": -0.85, "HSE06, relaxed": -0.37}, {"member": "cell 2, site 117", "r²SCAN": -0.32, "HSE06": -0.56, "DD-PBE0": -0.87, "HISS": -1.02, "HSE06, relaxed": -0.58}, {"member": "cell 3, site 72", "note": "One of its forms is shallow in r²SCAN.", "r²SCAN": -0.08, "HSE06": -0.3, "DD-PBE0": -0.6, "HISS": -0.66, "HSE06, relaxed": -0.3}, {"member": "cell 4, site 146", "note": "One of its forms is shallow in r²SCAN.", "r²SCAN": 0.09, "HSE06": -0.16, "DD-PBE0": -0.47, "HISS": -0.61, "HSE06, relaxed": -0.19}, {"member": "cell 5, site 95", "note": "Its charges' forms lie 3.2 Å apart.", "r²SCAN": -0.02, "HSE06": -0.2, "DD-PBE0": -0.52, "HISS": -0.76, "HSE06, relaxed": -0.23}, {"member": "cell 6, site 120", "note": "One of its forms is shallow in r²SCAN.", "r²SCAN": -0.17, "HSE06": -0.37, "DD-PBE0": -0.67, "HISS": -0.77, "HSE06, relaxed": -0.4}, {"member": "cell 7, site 84", "note": "Its charges' forms lie 4.6 Å apart.", "r²SCAN": 0.05, "HSE06": -0.2, "DD-PBE0": -0.5, "HISS": -0.68, "HSE06, relaxed": -0.22}], "agreement": {"margin": 0.05, "all methods": {"on_each_member's_sign": {"agree": 4, "disagree": 1, "too_close_to_tell": 2}, "on_each_pair's_order": {"agree": 12, "disagree": 1, "too_close_to_tell": 8}}, "HSE06 against r²SCAN": {"on_each_member's_sign": {"agree": 4, "disagree": 1, "too_close_to_tell": 2}, "on_each_pair's_order": {"agree": 16, "disagree": 0, "too_close_to_tell": 5}, "mean_difference": -0.219, "mean_absolute_difference_as_percent_of_the_mean_size": 177.9, "mean_absolute_difference_in_changes_between_members_as_percent_of_their_mean_size": 20.8}, "DD-PBE0 against r²SCAN": {"on_each_member's_sign": {"agree": 4, "disagree": 1, "too_close_to_tell": 2}, "on_each_pair's_order": {"agree": 16, "disagree": 0, "too_close_to_tell": 5}, "mean_difference": -0.526, "mean_absolute_difference_as_percent_of_the_mean_size": 427.9, "mean_absolute_difference_in_changes_between_members_as_percent_of_their_mean_size": 18.5}, "HISS against r²SCAN": {"on_each_member's_sign": {"agree": 4, "disagree": 1, "too_close_to_tell": 2}, "on_each_pair's_order": {"agree": 14, "disagree": 1, "too_close_to_tell": 6}, "mean_difference": -0.681, "mean_absolute_difference_as_percent_of_the_mean_size": 554.7, "mean_absolute_difference_in_changes_between_members_as_percent_of_their_mean_size": 42.7}, "HSE06, relaxed against r²SCAN": {"on_each_member's_sign": {"agree": 4, "disagree": 1, "too_close_to_tell": 2}, "on_each_pair's_order": {"agree": 16, "disagree": 0, "too_close_to_tell": 5}, "mean_difference": -0.244, "mean_absolute_difference_as_percent_of_the_mean_size": 198.8, "mean_absolute_difference_in_changes_between_members_as_percent_of_their_mean_size": 19.1}}}, {"quantity": "the correlation energy U, which is the second electron's level less the first's, in eV", "methods_and_checks": ["Plane-wave PAW DFT in our DFT code, in periodic amorphous cells of about 72 metal atoms that a learned potential quenched and r²SCAN relaxed. r²SCAN found the structures, and the hybrids are single points there. DD-PBE0 has 1/ε∞ of exact exchange, and HISS is a double range-separated hybrid. Each site is an O that was chosen beside its cell's widest void. \"HSE06, relaxed\" is no single point, but has each structure converged again in HSE06. At each charge DFT relaxed starting structures about the site. Where a first round of those gave a form of the wanted sort, with an even number of electrons, a learned potential proposed more. The lowest form of that sort was taken, which needn't be the lowest in the cell. Where hops were searched, it then settled, step by step, into any lower minimum that it reaches with its charge kept, either over less than 0.2 eV or, if that minimum is no hop away, by a way no higher than its lowest hop. The film wasn't annealed about it. The two added O stay bonded: as a molecule at 0, a superoxide at −1 and a peroxide at −2. Unlike other even forms, the molecule was relaxed with spin, as a triplet, and has to keep at least 1.4 of its spin of 2 on its own atoms. Two separate added O may lie lower, and so may the charge −4, as two oxide ions. The first starts lay within about 3.5 Å of the chosen O, and were followed wherever they relaxed to. No dispersion correction was added, which would lower a molecule's energy in the film. Its turning and rattling are treated as harmonic vibrations, which is crude in a wide void. A formation energy has the Fermi level at the same method's conduction edge, counts O from ½O₂ at rest, and has Kumagai and Oba's correction for a charge's images. A level (q/q′) is the Fermi level at which those charges' lowest forms tie. Unless they say otherwise, levels are counted from the same method's conduction edge in the perfect cell, with its atoms at rest, so a positive one is in the band. The valence edge is that cell's highest filled level, and a level under it means that the holes would rather be in the band. Two charges' forms may lie at different places, and what is calculated from both then includes the energy of that move. A site that has no such form, as one that traps nothing, has no value. At 30 sites of ten such defects in three compositions, r²SCAN's search was repeated with up to twice the starts and other random shakes. Of their 55 forms, 51 kept their energy within 0.05 eV. The other four differed by 0.3 to 0.5 eV (20 to 35% of r²SCAN's mean gap), two each way, so a search can miss a lower form. In cells four times as large, relaxed again in r²SCAN at the lower cutoff and with no new search, 55 formation energies moved by 0.13 eV, and 39 levels by 0.12 (root mean squares; both about 9% of that gap). Those of charged added O, of two holes and of two trapped electrons moved by up to 0.5. At the same structures, 16 r²SCAN levels differed in VASP by 0.04 eV, and 47 formation energies by 0.08 (root mean squares; 3 and 6% of that gap). From each method's conduction edge, 27 two-electron levels of added O, and of N, F or Cl in an O's place, lay on average 0.60 eV higher in r²SCAN than in the RPA with G₀W₀'s edge, and 0.42 higher in HSE06 (20 and 14% of G₀W₀'s gap). DD-PBE0's and HISS's differed from the RPA's by 2 and 4% of it (root mean squares). No energy or level of this defect in an amorphous film was compared with a measurement, so those and their trends with composition are unchecked. We found no sound measured energy of a peroxide of In, Ga or Zn. In crystals, the enthalpies of making Li₂O₂, SrO₂ and BaO₂ from their metals' oxides and O₂ were compared with measured ones, at 298 K and with r²SCAN's harmonic modes. HSE06's were too high by 0.29 eV for each added O (a root mean square; 49% of their size), which misses our bar of 0.2 eV, DD-PBE0's by 49%, HISS's by 41% and r²SCAN's by 27%. HSE06's changes between metals were off by 17% of the measured changes, within our bar of 50%. HSE06's gap of amorphous InGaZnO₄ is 21% under measured ones, and DD-PBE0's and HISS's are 8 to 9% over."], "members": [{"member": "cell 1, site 149", "note": "Its charges' forms lie up to 2.7 Å apart.", "r²SCAN": 0.21, "HSE06": 0.26, "DD-PBE0": 0.26, "HISS": 0.15, "HSE06, relaxed": 0.23}, {"member": "cell 2, site 117", "r²SCAN": 0.29, "HSE06": 0.44, "DD-PBE0": 0.45, "HISS": 0.55, "HSE06, relaxed": 0.42}, {"member": "cell 3, site 72", "note": "Its charges' forms lie up to 3.2 Å apart. One of its forms is shallow in r²SCAN.", "r²SCAN": 0.62, "HSE06": 0.82, "DD-PBE0": 0.83, "HISS": 1.03, "HSE06, relaxed": 0.76}, {"member": "cell 4, site 146", "note": "Its charges' forms lie up to 2.2 Å apart. One of its forms is shallow in r²SCAN.", "r²SCAN": 0.95, "HSE06": 1.04, "DD-PBE0": 1.05, "HISS": 1.11, "HSE06, relaxed": 0.97}, {"member": "cell 5, site 95", "note": "Its charges' forms lie up to 3.2 Å apart.", "r²SCAN": 0.57, "HSE06": 0.75, "DD-PBE0": 0.75, "HISS": 0.66, "HSE06, relaxed": 0.69}, {"member": "cell 6, site 120", "note": "One of its forms is shallow in r²SCAN.", "r²SCAN": -0.16, "HSE06": -0.07, "DD-PBE0": -0.07, "HISS": -0.03, "HSE06, relaxed": -0.09}, {"member": "cell 7, site 84", "note": "Its charges' forms lie up to 4.6 Å apart.", "r²SCAN": 0.23, "HSE06": 0.3, "DD-PBE0": 0.31, "HISS": 0.31, "HSE06, relaxed": 0.29}], "agreement": {"margin": 0.05, "all methods": {"on_each_member's_sign": {"agree": 6, "disagree": 0, "too_close_to_tell": 1}, "on_each_pair's_order": {"agree": 19, "disagree": 0, "too_close_to_tell": 2}}, "HSE06 against r²SCAN": {"on_each_member's_sign": {"agree": 7, "disagree": 0}, "on_each_pair's_order": {"agree": 19, "disagree": 0, "too_close_to_tell": 2}, "mean_difference": 0.119, "mean_absolute_difference_as_percent_of_the_mean_size": 27.4, "mean_absolute_difference_in_changes_between_members_as_percent_of_their_mean_size": 16.3}, "DD-PBE0 against r²SCAN": {"on_each_member's_sign": {"agree": 7, "disagree": 0}, "on_each_pair's_order": {"agree": 19, "disagree": 0, "too_close_to_tell": 2}, "mean_difference": 0.124, "mean_absolute_difference_as_percent_of_the_mean_size": 28.7, "mean_absolute_difference_in_changes_between_members_as_percent_of_their_mean_size": 16.7}, "HISS against r²SCAN": {"on_each_member's_sign": {"agree": 6, "disagree": 0, "too_close_to_tell": 1}, "on_each_pair's_order": {"agree": 19, "disagree": 0, "too_close_to_tell": 2}, "mean_difference": 0.153, "mean_absolute_difference_as_percent_of_the_mean_size": 39.3, "mean_absolute_difference_in_changes_between_members_as_percent_of_their_mean_size": 41.0}, "HSE06, relaxed against r²SCAN": {"on_each_member's_sign": {"agree": 7, "disagree": 0}, "on_each_pair's_order": {"agree": 19, "disagree": 0, "too_close_to_tell": 2}, "mean_difference": 0.08, "mean_absolute_difference_as_percent_of_the_mean_size": 18.5, "mean_absolute_difference_in_changes_between_members_as_percent_of_their_mean_size": 14.3}}}, {"quantity": "the formation energy at charge 0, in eV", "methods_and_checks": ["Plane-wave PAW DFT in our DFT code, in periodic amorphous cells of about 72 metal atoms that a learned potential quenched and r²SCAN relaxed. r²SCAN found the structures, and the hybrids are single points there. DD-PBE0 has 1/ε∞ of exact exchange, and HISS is a double range-separated hybrid. Each site is an O that was chosen beside its cell's widest void. \"HSE06, relaxed\" is no single point, but has each structure converged again in HSE06. At each charge DFT relaxed starting structures about the site. Where a first round of those gave a form of the wanted sort, with an even number of electrons, a learned potential proposed more. The lowest form of that sort was taken, which needn't be the lowest in the cell. Where hops were searched, it then settled, step by step, into any lower minimum that it reaches with its charge kept, either over less than 0.2 eV or, if that minimum is no hop away, by a way no higher than its lowest hop. The film wasn't annealed about it. The two added O stay bonded: as a molecule at 0, a superoxide at −1 and a peroxide at −2. Unlike other even forms, the molecule was relaxed with spin, as a triplet, and has to keep at least 1.4 of its spin of 2 on its own atoms. Two separate added O may lie lower, and so may the charge −4, as two oxide ions. The first starts lay within about 3.5 Å of the chosen O, and were followed wherever they relaxed to. No dispersion correction was added, which would lower a molecule's energy in the film. Its turning and rattling are treated as harmonic vibrations, which is crude in a wide void. A formation energy has the Fermi level at the same method's conduction edge, counts O from ½O₂ at rest, and has Kumagai and Oba's correction for a charge's images. A level (q/q′) is the Fermi level at which those charges' lowest forms tie. Unless they say otherwise, levels are counted from the same method's conduction edge in the perfect cell, with its atoms at rest, so a positive one is in the band. The valence edge is that cell's highest filled level, and a level under it means that the holes would rather be in the band. Two charges' forms may lie at different places, and what is calculated from both then includes the energy of that move. A site that has no such form, as one that traps nothing, has no value. At 30 sites of ten such defects in three compositions, r²SCAN's search was repeated with up to twice the starts and other random shakes. Of their 55 forms, 51 kept their energy within 0.05 eV. The other four differed by 0.3 to 0.5 eV (20 to 35% of r²SCAN's mean gap), two each way, so a search can miss a lower form. In cells four times as large, relaxed again in r²SCAN at the lower cutoff and with no new search, 55 formation energies moved by 0.13 eV, and 39 levels by 0.12 (root mean squares; both about 9% of that gap). Those of charged added O, of two holes and of two trapped electrons moved by up to 0.5. At the same structures, 16 r²SCAN levels differed in VASP by 0.04 eV, and 47 formation energies by 0.08 (root mean squares; 3 and 6% of that gap). From each method's conduction edge, 27 two-electron levels of added O, and of N, F or Cl in an O's place, lay on average 0.60 eV higher in r²SCAN than in the RPA with G₀W₀'s edge, and 0.42 higher in HSE06 (20 and 14% of G₀W₀'s gap). DD-PBE0's and HISS's differed from the RPA's by 2 and 4% of it (root mean squares). No energy or level of this defect in an amorphous film was compared with a measurement, so those and their trends with composition are unchecked. We found no sound measured energy of a peroxide of In, Ga or Zn. In crystals, the enthalpies of making Li₂O₂, SrO₂ and BaO₂ from their metals' oxides and O₂ were compared with measured ones, at 298 K and with r²SCAN's harmonic modes. HSE06's were too high by 0.29 eV for each added O (a root mean square; 49% of their size), which misses our bar of 0.2 eV, DD-PBE0's by 49%, HISS's by 41% and r²SCAN's by 27%. HSE06's changes between metals were off by 17% of the measured changes, within our bar of 50%. HSE06's gap of amorphous InGaZnO₄ is 21% under measured ones, and DD-PBE0's and HISS's are 8 to 9% over."], "members": [{"member": "cell 1, site 149", "r²SCAN": 1.02, "HSE06": 1.55, "DD-PBE0": 1.53, "HISS": 1.36, "HSE06, relaxed": 1.52}, {"member": "cell 2, site 117", "r²SCAN": 1.86, "HSE06": 2.49, "DD-PBE0": 2.47, "HISS": 2.28, "HSE06, relaxed": 2.44}, {"member": "cell 3, site 72", "r²SCAN": 1.0, "HSE06": 1.74, "DD-PBE0": 1.73, "HISS": 1.8, "HSE06, relaxed": 1.63}, {"member": "cell 4, site 146", "r²SCAN": 1.31, "HSE06": 2.0, "DD-PBE0": 1.99, "HISS": 1.98, "HSE06, relaxed": 1.92}, {"member": "cell 5, site 95", "r²SCAN": 0.87, "HSE06": 1.49, "DD-PBE0": 1.47, "HISS": 1.34, "HSE06, relaxed": 1.42}, {"member": "cell 6, site 120", "r²SCAN": 0.84, "HSE06": 1.39, "DD-PBE0": 1.37, "HISS": 1.31, "HSE06, relaxed": 1.36}, {"member": "cell 7, site 84", "r²SCAN": 0.73, "HSE06": 1.26, "DD-PBE0": 1.24, "HISS": 1.21, "HSE06, relaxed": 1.24}], "agreement": {"margin": 0.05, "all methods": {"on_each_member's_sign": {"agree": 7, "disagree": 0}, "on_each_pair's_order": {"agree": 17, "disagree": 0, "too_close_to_tell": 4}}, "HSE06 against r²SCAN": {"on_each_member's_sign": {"agree": 7, "disagree": 0}, "on_each_pair's_order": {"agree": 19, "disagree": 0, "too_close_to_tell": 2}, "mean_difference": 0.613, "mean_absolute_difference_as_percent_of_the_mean_size": 56.2, "mean_absolute_difference_in_changes_between_members_as_percent_of_their_mean_size": 23.0}, "DD-PBE0 against r²SCAN": {"on_each_member's_sign": {"agree": 7, "disagree": 0}, "on_each_pair's_order": {"agree": 19, "disagree": 0, "too_close_to_tell": 2}, "mean_difference": 0.596, "mean_absolute_difference_as_percent_of_the_mean_size": 54.7, "mean_absolute_difference_in_changes_between_members_as_percent_of_their_mean_size": 24.1}, "HISS against r²SCAN": {"on_each_member's_sign": {"agree": 7, "disagree": 0}, "on_each_pair's_order": {"agree": 17, "disagree": 0, "too_close_to_tell": 4}, "mean_difference": 0.521, "mean_absolute_difference_as_percent_of_the_mean_size": 47.8, "mean_absolute_difference_in_changes_between_members_as_percent_of_their_mean_size": 42.2}, "HSE06, relaxed against r²SCAN": {"on_each_member's_sign": {"agree": 7, "disagree": 0}, "on_each_pair's_order": {"agree": 19, "disagree": 0, "too_close_to_tell": 2}, "mean_difference": 0.557, "mean_absolute_difference_as_percent_of_the_mean_size": 51.1, "mean_absolute_difference_in_changes_between_members_as_percent_of_their_mean_size": 14.5}}}, {"quantity": "the formation energy at charge −1, in eV", "methods_and_checks": ["Plane-wave PAW DFT in our DFT code, in periodic amorphous cells of about 72 metal atoms that a learned potential quenched and r²SCAN relaxed. r²SCAN found the structures, and the hybrids are single points there. DD-PBE0 has 1/ε∞ of exact exchange, and HISS is a double range-separated hybrid. Each site is an O that was chosen beside its cell's widest void. \"HSE06, relaxed\" is no single point, but has each structure converged again in HSE06. At each charge DFT relaxed starting structures about the site. Where a first round of those gave a form of the wanted sort, with an even number of electrons, a learned potential proposed more. The lowest form of that sort was taken, which needn't be the lowest in the cell. Where hops were searched, it then settled, step by step, into any lower minimum that it reaches with its charge kept, either over less than 0.2 eV or, if that minimum is no hop away, by a way no higher than its lowest hop. The film wasn't annealed about it. The two added O stay bonded: as a molecule at 0, a superoxide at −1 and a peroxide at −2. Unlike other even forms, the molecule was relaxed with spin, as a triplet, and has to keep at least 1.4 of its spin of 2 on its own atoms. Two separate added O may lie lower, and so may the charge −4, as two oxide ions. The first starts lay within about 3.5 Å of the chosen O, and were followed wherever they relaxed to. No dispersion correction was added, which would lower a molecule's energy in the film. Its turning and rattling are treated as harmonic vibrations, which is crude in a wide void. A formation energy has the Fermi level at the same method's conduction edge, counts O from ½O₂ at rest, and has Kumagai and Oba's correction for a charge's images. A level (q/q′) is the Fermi level at which those charges' lowest forms tie. Unless they say otherwise, levels are counted from the same method's conduction edge in the perfect cell, with its atoms at rest, so a positive one is in the band. The valence edge is that cell's highest filled level, and a level under it means that the holes would rather be in the band. Two charges' forms may lie at different places, and what is calculated from both then includes the energy of that move. A site that has no such form, as one that traps nothing, has no value. At 30 sites of ten such defects in three compositions, r²SCAN's search was repeated with up to twice the starts and other random shakes. Of their 55 forms, 51 kept their energy within 0.05 eV. The other four differed by 0.3 to 0.5 eV (20 to 35% of r²SCAN's mean gap), two each way, so a search can miss a lower form. In cells four times as large, relaxed again in r²SCAN at the lower cutoff and with no new search, 55 formation energies moved by 0.13 eV, and 39 levels by 0.12 (root mean squares; both about 9% of that gap). Those of charged added O, of two holes and of two trapped electrons moved by up to 0.5. At the same structures, 16 r²SCAN levels differed in VASP by 0.04 eV, and 47 formation energies by 0.08 (root mean squares; 3 and 6% of that gap). From each method's conduction edge, 27 two-electron levels of added O, and of N, F or Cl in an O's place, lay on average 0.60 eV higher in r²SCAN than in the RPA with G₀W₀'s edge, and 0.42 higher in HSE06 (20 and 14% of G₀W₀'s gap). DD-PBE0's and HISS's differed from the RPA's by 2 and 4% of it (root mean squares). No energy or level of this defect in an amorphous film was compared with a measurement, so those and their trends with composition are unchecked. We found no sound measured energy of a peroxide of In, Ga or Zn. In crystals, the enthalpies of making Li₂O₂, SrO₂ and BaO₂ from their metals' oxides and O₂ were compared with measured ones, at 298 K and with r²SCAN's harmonic modes. HSE06's were too high by 0.29 eV for each added O (a root mean square; 49% of their size), which misses our bar of 0.2 eV, DD-PBE0's by 49%, HISS's by 41% and r²SCAN's by 27%. HSE06's changes between metals were off by 17% of the measured changes, within our bar of 50%. HSE06's gap of amorphous InGaZnO₄ is 21% under measured ones, and DD-PBE0's and HISS's are 8 to 9% over."], "members": [{"member": "cell 1, site 149", "r²SCAN": 0.69, "HSE06": 0.97, "DD-PBE0": 0.64, "HISS": 0.35, "HSE06, relaxed": 0.93}, {"member": "cell 2, site 117", "r²SCAN": 1.25, "HSE06": 1.49, "DD-PBE0": 1.15, "HISS": 0.71, "HSE06, relaxed": 1.44}, {"member": "cell 3, site 72", "r²SCAN": 0.3, "HSE06": 0.63, "DD-PBE0": 0.3, "HISS": 0.11, "HSE06, relaxed": 0.56}, {"member": "cell 4, site 146", "r²SCAN": 0.45, "HSE06": 0.8, "DD-PBE0": 0.47, "HISS": 0.27, "HSE06, relaxed": 0.76}, {"member": "cell 5, site 95", "r²SCAN": 0.28, "HSE06": 0.54, "DD-PBE0": 0.21, "HISS": -0.08, "HSE06, relaxed": 0.5}, {"member": "cell 6, site 120", "note": "One of its forms is shallow in r²SCAN.", "r²SCAN": 0.82, "HSE06": 1.09, "DD-PBE0": 0.76, "HISS": 0.57, "HSE06, relaxed": 1.06}, {"member": "cell 7, site 84", "r²SCAN": 0.55, "HSE06": 0.76, "DD-PBE0": 0.43, "HISS": 0.21, "HSE06, relaxed": 0.72}], "agreement": {"margin": 0.05, "all methods": {"on_each_member's_sign": {"agree": 6, "disagree": 1}, "on_each_pair's_order": {"agree": 19, "disagree": 1, "too_close_to_tell": 1}}, "HSE06 against r²SCAN": {"on_each_member's_sign": {"agree": 7, "disagree": 0}, "on_each_pair's_order": {"agree": 19, "disagree": 0, "too_close_to_tell": 2}, "mean_difference": 0.277, "mean_absolute_difference_as_percent_of_the_mean_size": 44.7, "mean_absolute_difference_in_changes_between_members_as_percent_of_their_mean_size": 14.8}, "DD-PBE0 against r²SCAN": {"on_each_member's_sign": {"agree": 7, "disagree": 0}, "on_each_pair's_order": {"agree": 19, "disagree": 0, "too_close_to_tell": 2}, "mean_difference": -0.0543, "mean_absolute_difference_as_percent_of_the_mean_size": 9.7, "mean_absolute_difference_in_changes_between_members_as_percent_of_their_mean_size": 15.3}, "HISS against r²SCAN": {"on_each_member's_sign": {"agree": 6, "disagree": 1}, "on_each_pair's_order": {"agree": 19, "disagree": 1, "too_close_to_tell": 1}, "mean_difference": -0.314, "mean_absolute_difference_as_percent_of_the_mean_size": 50.7, "mean_absolute_difference_in_changes_between_members_as_percent_of_their_mean_size": 36.0}, "HSE06, relaxed against r²SCAN": {"on_each_member's_sign": {"agree": 7, "disagree": 0}, "on_each_pair's_order": {"agree": 19, "disagree": 0, "too_close_to_tell": 2}, "mean_difference": 0.233, "mean_absolute_difference_as_percent_of_the_mean_size": 37.6, "mean_absolute_difference_in_changes_between_members_as_percent_of_their_mean_size": 13.8}}}, {"quantity": "the formation energy at charge −2, in eV", "methods_and_checks": ["Plane-wave PAW DFT in our DFT code, in periodic amorphous cells of about 72 metal atoms that a learned potential quenched and r²SCAN relaxed. r²SCAN found the structures, and the hybrids are single points there. DD-PBE0 has 1/ε∞ of exact exchange, and HISS is a double range-separated hybrid. Each site is an O that was chosen beside its cell's widest void. \"HSE06, relaxed\" is no single point, but has each structure converged again in HSE06. At each charge DFT relaxed starting structures about the site. Where a first round of those gave a form of the wanted sort, with an even number of electrons, a learned potential proposed more. The lowest form of that sort was taken, which needn't be the lowest in the cell. Where hops were searched, it then settled, step by step, into any lower minimum that it reaches with its charge kept, either over less than 0.2 eV or, if that minimum is no hop away, by a way no higher than its lowest hop. The film wasn't annealed about it. The two added O stay bonded: as a molecule at 0, a superoxide at −1 and a peroxide at −2. Unlike other even forms, the molecule was relaxed with spin, as a triplet, and has to keep at least 1.4 of its spin of 2 on its own atoms. Two separate added O may lie lower, and so may the charge −4, as two oxide ions. The first starts lay within about 3.5 Å of the chosen O, and were followed wherever they relaxed to. No dispersion correction was added, which would lower a molecule's energy in the film. Its turning and rattling are treated as harmonic vibrations, which is crude in a wide void. A formation energy has the Fermi level at the same method's conduction edge, counts O from ½O₂ at rest, and has Kumagai and Oba's correction for a charge's images. A level (q/q′) is the Fermi level at which those charges' lowest forms tie. Unless they say otherwise, levels are counted from the same method's conduction edge in the perfect cell, with its atoms at rest, so a positive one is in the band. The valence edge is that cell's highest filled level, and a level under it means that the holes would rather be in the band. Two charges' forms may lie at different places, and what is calculated from both then includes the energy of that move. A site that has no such form, as one that traps nothing, has no value. At 30 sites of ten such defects in three compositions, r²SCAN's search was repeated with up to twice the starts and other random shakes. Of their 55 forms, 51 kept their energy within 0.05 eV. The other four differed by 0.3 to 0.5 eV (20 to 35% of r²SCAN's mean gap), two each way, so a search can miss a lower form. In cells four times as large, relaxed again in r²SCAN at the lower cutoff and with no new search, 55 formation energies moved by 0.13 eV, and 39 levels by 0.12 (root mean squares; both about 9% of that gap). Those of charged added O, of two holes and of two trapped electrons moved by up to 0.5. At the same structures, 16 r²SCAN levels differed in VASP by 0.04 eV, and 47 formation energies by 0.08 (root mean squares; 3 and 6% of that gap). From each method's conduction edge, 27 two-electron levels of added O, and of N, F or Cl in an O's place, lay on average 0.60 eV higher in r²SCAN than in the RPA with G₀W₀'s edge, and 0.42 higher in HSE06 (20 and 14% of G₀W₀'s gap). DD-PBE0's and HISS's differed from the RPA's by 2 and 4% of it (root mean squares). No energy or level of this defect in an amorphous film was compared with a measurement, so those and their trends with composition are unchecked. We found no sound measured energy of a peroxide of In, Ga or Zn. In crystals, the enthalpies of making Li₂O₂, SrO₂ and BaO₂ from their metals' oxides and O₂ were compared with measured ones, at 298 K and with r²SCAN's harmonic modes. HSE06's were too high by 0.29 eV for each added O (a root mean square; 49% of their size), which misses our bar of 0.2 eV, DD-PBE0's by 49%, HISS's by 41% and r²SCAN's by 27%. HSE06's changes between metals were off by 17% of the measured changes, within our bar of 50%. HSE06's gap of amorphous InGaZnO₄ is 21% under measured ones, and DD-PBE0's and HISS's are 8 to 9% over."], "members": [{"member": "cell 1, site 149", "r²SCAN": 0.55, "HSE06": 0.65, "DD-PBE0": 0.01, "HISS": -0.5, "HSE06, relaxed": 0.56}, {"member": "cell 2, site 117", "r²SCAN": 0.93, "HSE06": 0.93, "DD-PBE0": 0.29, "HISS": -0.31, "HSE06, relaxed": 0.87}, {"member": "cell 3, site 72", "note": "One of its forms is shallow in r²SCAN.", "r²SCAN": 0.22, "HSE06": 0.33, "DD-PBE0": -0.31, "HISS": -0.56, "HSE06, relaxed": 0.26}, {"member": "cell 4, site 146", "note": "One of its forms is shallow in r²SCAN.", "r²SCAN": 0.54, "HSE06": 0.64, "DD-PBE0": 0.0, "HISS": -0.34, "HSE06, relaxed": 0.58}, {"member": "cell 5, site 95", "r²SCAN": 0.26, "HSE06": 0.34, "DD-PBE0": -0.31, "HISS": -0.83, "HSE06, relaxed": 0.28}, {"member": "cell 6, site 120", "note": "One of its forms is shallow in r²SCAN.", "r²SCAN": 0.65, "HSE06": 0.72, "DD-PBE0": 0.09, "HISS": -0.21, "HSE06, relaxed": 0.66}, {"member": "cell 7, site 84", "r²SCAN": 0.6, "HSE06": 0.57, "DD-PBE0": -0.07, "HISS": -0.46, "HSE06, relaxed": 0.5}], "agreement": {"margin": 0.05, "all methods": {"on_each_member's_sign": {"agree": 0, "disagree": 7}, "on_each_pair's_order": {"agree": 14, "disagree": 2, "too_close_to_tell": 5}}, "HSE06 against r²SCAN": {"on_each_member's_sign": {"agree": 7, "disagree": 0}, "on_each_pair's_order": {"agree": 16, "disagree": 1, "too_close_to_tell": 4}, "mean_difference": 0.0614, "mean_absolute_difference_as_percent_of_the_mean_size": 13.1, "mean_absolute_difference_in_changes_between_members_as_percent_of_their_mean_size": 21.9}, "DD-PBE0 against r²SCAN": {"on_each_member's_sign": {"agree": 2, "disagree": 3, "too_close_to_tell": 2}, "on_each_pair's_order": {"agree": 16, "disagree": 1, "too_close_to_tell": 4}, "mean_difference": -0.579, "mean_absolute_difference_as_percent_of_the_mean_size": 108.0, "mean_absolute_difference_in_changes_between_members_as_percent_of_their_mean_size": 21.9}, "HISS against r²SCAN": {"on_each_member's_sign": {"agree": 0, "disagree": 7}, "on_each_pair's_order": {"agree": 14, "disagree": 2, "too_close_to_tell": 5}, "mean_difference": -0.994, "mean_absolute_difference_as_percent_of_the_mean_size": 185.6, "mean_absolute_difference_in_changes_between_members_as_percent_of_their_mean_size": 68.0}, "HSE06, relaxed against r²SCAN": {"on_each_member's_sign": {"agree": 7, "disagree": 0}, "on_each_pair's_order": {"agree": 16, "disagree": 1, "too_close_to_tell": 4}, "mean_difference": -0.00571, "mean_absolute_difference_as_percent_of_the_mean_size": 7.5, "mean_absolute_difference_in_changes_between_members_as_percent_of_their_mean_size": 21.2}}}, {"quantity": "the barrier of the lowest hop found at charge 0 (O₂ moves to another place), in eV", "methods_and_checks": ["Plane-wave PAW DFT in our DFT code, in periodic amorphous cells of about 72 metal atoms that a learned potential quenched and r²SCAN relaxed. r²SCAN found the structures, and the hybrids are single points there. DD-PBE0 has 1/ε∞ of exact exchange, and HISS is a double range-separated hybrid. Each site is an O that was chosen beside its cell's widest void. \"HSE06, relaxed\" is no single point, but has each structure converged again in HSE06. At each charge DFT relaxed starting structures about the site. Where a first round of those gave a form of the wanted sort, with an even number of electrons, a learned potential proposed more. The lowest form of that sort was taken, which needn't be the lowest in the cell. Where hops were searched, it then settled, step by step, into any lower minimum that it reaches with its charge kept, either over less than 0.2 eV or, if that minimum is no hop away, by a way no higher than its lowest hop. The film wasn't annealed about it. The two added O stay bonded: as a molecule at 0, a superoxide at −1 and a peroxide at −2. Unlike other even forms, the molecule was relaxed with spin, as a triplet, and has to keep at least 1.4 of its spin of 2 on its own atoms. Two separate added O may lie lower, and so may the charge −4, as two oxide ions. The first starts lay within about 3.5 Å of the chosen O, and were followed wherever they relaxed to. No dispersion correction was added, which would lower a molecule's energy in the film. Its turning and rattling are treated as harmonic vibrations, which is crude in a wide void. A hop moves the defect by over 1.5 Å, or changes which anions are bonded to each other. It keeps its charge all the way, and in r²SCAN has a barrier back of at least 0.15 eV. Ways on which the charge leaves for a band weren't aimed at, and don't count. A hop may only cross the void that it's in, and leaving that can take several times as much, so the lowest doesn't show how mobile it is. It starts beside its cell's widest void, so the barriers to leaving that are probably higher than those between narrower places. Only the triplet's moves to other voids were aimed at, and at most sites only to those in which the molecule has at least 1.6 of its spin. That shuts out narrow voids, and any where it shares its spin with the film's O. A way counts if it keeps 1.4 at every minimum, though it may have less at a saddle. Splitting, or bonding to the film's O as a singlet, may be easier. A hop's barrier is r²SCAN's highest saddle over the start, with no zero-point energy or correction for images. Where it has several, those within 0.1 eV of that one were tested too, and some lower ones, as where its prefactor is large. Its rate adds the waiting time over any of them that lengthens the wait by a quarter or more in some method. An untested one may still be the slowest. A rate is along that one way, and counts no time in any minimum but the start. A hop's end may fall further. A single hop may be undone, so these aren't the activation energies of diffusion. A hop is a site's lowest of its sort in r²SCAN, even where the defect would sooner ionise. A site has no value where none of that sort was converged, and may have none where its search suggests a lower one, so those that have one needn't be typical. Nor has it one in a method in which the hop is shallow, with a filled level at its start or a counted saddle over the conduction edge or within 0.3 eV of it. Of a site's hops that end with the same sort of bonds among anions, only the lowest counts, and none does where a lower way was left unjoined. At 14 sites of seven such defects in two compositions, r²SCAN's search was repeated with about twice the starts and paths. Two, of F and Cl in an O's place, found lower starts and hadn't ended. Of the others' 14 lowest barriers, eight stayed within 0.05 eV, and six fell, by 3 to 23%, so a lower hop is often missed. Converged again in cells four times as large, in r²SCAN at the lower cutoff, 13 barriers moved by 0.06 eV (root mean square; 4% of their mean), and one of them by about 20%. Another, which moves 26 atoms, didn't converge there. At the same structures, 94 r²SCAN barriers, none of them O₂'s, differed in VASP by 0.05 eV (root mean square; 4% of their mean), and the oxide ion's by 9%. Against the RPA at the same structures, 131 barriers of F, Cl, N₂ and the oxide ion differed by 8% in r²SCAN, 4% in HSE06, 5% in DD-PBE0 and 14% in HISS (root mean squares, over their mean of 1.3 eV). These defects' prefactors weren't tested, and nor was the harmonic approximation. We know of no measured barrier or rate that is surely this defect's, so these values are unchecked."], "members": [{"member": "cell 3, site 72", "note": "With electrons at the conduction edge, in some method it may sooner change its charge.", "r²SCAN": 1.09, "HSE06": 1.07, "DD-PBE0": 1.07, "HISS": 1.01, "HSE06, relaxed": 1.12}, {"member": "cell 4, site 146", "note": "With electrons at the conduction edge, in some method it may sooner change its charge.", "r²SCAN": 0.89, "HSE06": 0.74, "DD-PBE0": 0.74, "HISS": 0.67, "HSE06, relaxed": 0.78}, {"member": "cell 5, site 95", "note": "With electrons at the conduction edge, in some method it may sooner change its charge.", "r²SCAN": 0.92, "HSE06": 1.1, "DD-PBE0": 1.11, "HISS": 1.24, "HSE06, relaxed": 1.05}], "agreement": {"margin": 0.05, "all methods": {"on_each_member's_sign": {"agree": 3, "disagree": 0}, "on_each_pair's_order": {"agree": 1, "disagree": 1, "too_close_to_tell": 1}}, "HSE06 against r²SCAN": {"on_each_member's_sign": {"agree": 3, "disagree": 0}, "on_each_pair's_order": {"agree": 1, "disagree": 0, "too_close_to_tell": 2}, "mean_difference": 0.00333, "mean_absolute_difference_as_percent_of_the_mean_size": 12.1, "mean_absolute_difference_in_changes_between_members_as_percent_of_their_mean_size": 165.0}, "DD-PBE0 against r²SCAN": {"on_each_member's_sign": {"agree": 3, "disagree": 0}, "on_each_pair's_order": {"agree": 1, "disagree": 0, "too_close_to_tell": 2}, "mean_difference": 0.00667, "mean_absolute_difference_as_percent_of_the_mean_size": 12.4, "mean_absolute_difference_in_changes_between_members_as_percent_of_their_mean_size": 170.0}, "HISS against r²SCAN": {"on_each_member's_sign": {"agree": 3, "disagree": 0}, "on_each_pair's_order": {"agree": 1, "disagree": 1, "too_close_to_tell": 1}, "mean_difference": 0.00667, "mean_absolute_difference_as_percent_of_the_mean_size": 21.4, "mean_absolute_difference_in_changes_between_members_as_percent_of_their_mean_size": 270.0}, "HSE06, relaxed against r²SCAN": {"on_each_member's_sign": {"agree": 3, "disagree": 0}, "on_each_pair's_order": {"agree": 2, "disagree": 0, "too_close_to_tell": 1}, "mean_difference": 0.0167, "mean_absolute_difference_as_percent_of_the_mean_size": 9.3, "mean_absolute_difference_in_changes_between_members_as_percent_of_their_mean_size": 120.0}}}]}